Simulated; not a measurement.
{"formula": "SnP", "space_group": "I4mm", "property": "relaxed structure and formation energy", "method": {"name": "r²SCAN", "program": "dft", "known_error": "On compounds other than oxides and halides in our tests, it missed measured formation enthalpies by 0.06 eV per atom and volumes by 1.6% on average. Its competing phases and elements may have used any of our builds. Put on one zero, their energies agreed within 0.13 meV per atom in nine of ten, but about one magnetic run in fifty ended in another state."}, "notes": ["A learned potential took the relaxation's first steps, and DFT finished it. No distortion of lower symmetry was looked for, except any that an order of spins or orbitals brings, so the crystal may be unstable against one.", "The values with spin–orbit coupling rest on a further run, with no atom moved. All the others leave it out.", "The hull is built from a list of measured and predicted phases of these elements, in the same method. Most of those were relaxed by a learned potential and then loosely by DFT, which in a few left the potential's cell as it was.", "The states at the Fermi level are averaged over about 0.1 eV.", "The measured crystal that matches it was made under high pressure, and may be only metastable at normal pressure.", "The formation energy is relative to grey Sn and black P (measured enthalpies usually start from red P or else from white P, which lies higher).", "A real form can lie above another if it is made at high pressure or temperature. DFT can also misrank two forms, as r²SCAN puts rutile above anatase, and hcp Co above bcc.", "r²SCAN puts grey tin, the reference for Sn, about 0.1 eV per atom too far below white tin, the metal (against the real difference in Mehl et al., arXiv:2010.07168). So a metal's formation energy can be about 0.1 eV too high for each Sn atom, as our fit to measured intermetallics also finds, with a wide scatter. That changes its energy above the hull only where elemental Sn is a competing phase."], "structure": {"cell": {"a": 3.835, "c": 6.093}, "sites": [["Sn", "2a", 0, 0, 0], ["P", "2a", 0, 0, 0.4282]], "relaxed_in": "r²SCAN", "before_relaxation": {"source": "a measured one from the Crystallography Open Database", "space_group": "I4mm", "cell": {"a": 3.831, "c": 5.963}, "sites": [["Sn", "2a", 0, 0, 0], ["P", "2a", 0, 0, 0.428]]}}, "values": {"formation_energy_eV_per_atom": -0.012, "energy_above_hull_meV_per_atom": 41, "cohesive_energy_eV_per_atom": 3.33, "band_gap_eV": 0.0, "states_at_fermi_level_per_eV_per_atom": 0.24, "unenhanced_sommerfeld_coefficient_mJ_per_K2_per_mol_of_atoms": 0.57, "density_g_per_cm3": 5.55, "volume_Å3_per_atom": 22.4, "magnetic_order": "none", "formation_energy_with_spin_orbit_eV_per_atom": -0.006, "band_gap_with_spin_orbit_eV": 0.0, "states_at_fermi_level_with_spin_orbit_per_eV_per_atom": 0.24, "dimensions_of_bonding": 3, "is_polar": true, "nearest_neighbours_Å": {"Sn–P": 2.61}, "neighbours": {"Sn": "5 P (1 at 2.61 and 4 at 2.75 Å) [SnP₅ square pyramid]", "P": "5 Sn (1 at 2.61 and 4 at 2.75 Å)"}, "shortest_distances_of_other_pairs_Å": {"Sn–Sn": 3.83}, "lowest_mixture_of_other_formulas": [{"formula": "SnP2", "space_group": "Pa-3", "share_of_atoms": 0.75, "formation_energy_eV_per_atom": -0.038, "structure_is_by_analogy": true}, {"formula": "Sn", "share_of_atoms": 0.25}], "energy_above_that_mixture_meV_per_atom": 17}, "measured": ["Measured at an unlisted temperature: a = 3.831 Å and c = 5.963 Å (Donohue, Inorganic Chemistry 9, 335, 1970; COD 4343767). That crystal was made under high pressure. The relaxed volume is 2.4% larger. In the measured cell, the relaxed fractional coordinates put every atom within 0.01 Å of its measured place.", "Measured: density 5.68 g/cm³ (GeP type, tetragonal, high-pressure phase quenched to ambient, powder X-ray diffraction)."], "notes_on_the_results": {"notes": ["Through its 5 P, Sn shares edges with 4 Sn, and corners with 12 Sn (Sn–P–Sn 99 to 162°).", "The crystal lies 41 meV per atom above another structure of this formula, one from our own calculations in space group P-3. That structure has a formation energy of −0.053 eV per atom and 26.4 Å³ per atom, and is listed with 16 atoms in its primitive cell. On its own mesh of k-points, that structure's gap is 0.2 eV in r²SCAN (a full calculation, which looks between those k-points, may find it up to 1 eV narrower, or closed).", "The relaxed crystal is itself among the listed phases, one from the Materials Project, and the Materials Project or the COD lists a sample in its space group.", "No moments survive from a start with parallel spins."]}, "run_times": {"relaxation_and_ground_state": ["The learned potential PET-MAD, first guess at the structure, which DFT may not use (2 atoms): 9 s on 4 vCPUs (Intel Xeon).", "r²SCAN single point, 3 runs (2 atoms): from 4 s (11×11×11 k-mesh, light settings) to 6 s (11×11×11 k-mesh, spin-polarised, light settings) on 4 vCPUs (AMD EPYC), summing to 15 s.", "r²SCAN relaxation, 2 runs (2 atoms, 6 steps): 9 s (2,000 k-points) and 15 s (17×17×17 k-mesh) on 4 vCPUs (AMD EPYC).", "r²SCAN single point with band energies (2 atoms, 10×10×10 k-mesh, bands at 424 k-points): 6 s on 4 vCPUs (AMD EPYC).", "r²SCAN single point with density of states (2 atoms, 15×15×15 k-mesh): 8 s on 4 vCPUs (AMD EPYC).", "r²SCAN+SOC single point with density of states (2 atoms, 15×15×15 k-mesh): 8 s on 16 vCPUs (AMD EPYC).", "Together these used 6.3 vCPU-minutes."]}}